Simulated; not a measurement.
{"formula": "BaTiO3", "space_group": "R3m", "property": "elastic stiffness", "method": {"name": "r²SCAN, from the stresses under strains of about 1% with the atoms relaxed, at 0 K", "program": "dft", "known_error": "In our tests of r²SCAN on semiconductors and insulators without moments, the bulk modulus was typically 6% from the measured one (167 crystals), and the shear modulus 4%, mostly too high (57)."}, "notes": ["The constants are the independent ones, in Voigt's notation, with x along a and y in the plane of a and b.", "The first three moduli are a polycrystal's, as Hill's means of Reuss's and Voigt's bounds, and they give the sound speeds and the Debye temperature. The hydrostatic bulk modulus is a single crystal's, in the limit of zero pressure. The minimum conductivity is Cahill's estimate of what vibrations alone would carry in the same solid fully disordered, at high temperature, and isn't the crystal's.", "An elastically stable crystal can still have unstable vibrations.", "The remaining notes are on the crystal's structure and ground state.", "The gap in r²SCAN is typically 20 to 30% too narrow, by our tests."], "caution": "Some of these results are doubtful; see the notes after them.", "structure": {"cell": {"a": 5.68, "c": 6.994}, "sites": [["Ba", "3a", 0, 0, 0], ["Ti", "3a", 0, 0, 0.4866], ["O", "9b", 0.1635, 0.8365, 0.3496]], "relaxed_in": "r²SCAN", "starting_structure": "a measured one from the Crystallography Open Database"}, "values": {"bulk_modulus_GPa": 115, "shear_modulus_GPa": 51.6, "young_modulus_GPa": 135, "poisson_ratio": 0.3, "elastically_stable": true, "elastic_constants_GPa": {"C11": 260, "C12": 72.5, "C13": 33.1, "C33": 239, "C44": 38.8, "C14": -45.9}, "density_g_per_cm3": 5.94, "hydrostatic_bulk_modulus_GPa": 114, "bulk_modulus_bounds_GPa": [114, 115], "shear_modulus_bounds_GPa": [27.5, 75.7], "universal_anisotropy_index": 8.8, "bulk_over_shear_modulus": 2.22, "young_moduli_along_x_y_z_GPa": [127, 127, 232], "linear_compressibilities_along_x_y_z_per_TPa": [2.66, 2.66, 3.45], "longitudinal_sound_speed_km_per_s": 5.56, "transverse_sound_speed_km_per_s": 2.95, "mean_sound_speed_km_per_s": 3.29, "debye_temperature_K": 417, "minimum_lattice_thermal_conductivity_W_per_m_K": 1.2}, "measured": ["The measured bulk modulus is 124 GPa, with its pressure derivative fixed at 4, at 175 K, by neutron diffraction under pressure, on a powder (Bull et al., 2021).", "Crystals usually soften as they warm, so a modulus that is measured at room temperature tends to lie below the true one at 0 K.", "Measured on BaTiO3 (P4mm): Poisson's ratio 0.3 (ceramic, approximate value).", "Measured on BaTiO3 (P4mm): Poisson's ratio 0.31 (ceramic, density 5.5 g/cm3).", "Measured on BaTiO3 (P4mm): Poisson's ratio 0.34 (296 K).", "Measured on BaTiO3 (P4mm): Young's modulus 110 GPa (ceramic, poled).", "Measured on BaTiO3 (P4mm): Young's modulus 113 GPa.", "Measured on BaTiO3 (P4mm): Young's modulus 110 GPa (298 K, poled ceramic).", "Measured: bulk modulus 124 GPa (rhombohedral perovskite, 175 K, high-pressure neutron powder diffraction).", "Measured on BaTiO3 (P4mm): density 6.017 g/cm³.", "Measured on BaTiO3 (tetragonal, P4mm): density 5.9988 g/cm³ (single crystal, 298 K).", "Measured on BaTiO3 (tetragonal, P4mm): density 6.02 g/cm³ (calculated from crystal structure).", "Measured on BaTiO3 (P4mm): longitudinal speed of sound 5.5 km/s (sample density 5.6 g/cm3).", "Measured on BaTiO3 (P4mm): longitudinal speed of sound 5.65 km/s (density 5.5 g/cm3).", "Measured on BaTiO3 (P4mm): longitudinal speed of sound 5.47 km/s (thickness mode of piezoelectric plate).", "Measured on BaTiO3 (tetragonal, P4mm): shear modulus 67 GPa (293 K, polycrystal average from single-crystal data).", "Measured on BaTiO3 (P4mm): shear modulus 38 GPa (ceramic, 298 K, about 99% dense, ultrasonic).", "Measured on BaTiO3 (tetragonal, P4mm): shear modulus 67 GPa (polycrystal, 293 K).", "Measured on BaTiO3 (P4mm): transverse speed of sound 3.03 km/s (293 K, sample density 5.5 g/cm3).", "Measured on BaTiO3 (P4mm): transverse speed of sound 3.03 km/s (density 5.5 g/cm3).", "Measured on BaTiO3 (P4mm): transverse speed of sound 3160 m/s (298 K, poled ceramic, constant D)."], "ground_state": {"method": "r²SCAN", "program": "dft", "energy_above_hull_meV_per_atom": 0, "magnetic_order": "none"}, "notes_on_the_results": {"notes": ["The crystal is so anisotropic that its polycrystal's shear modulus, and what follows from that, is only a rough guide."]}, "run_times": {"this_property": ["r²SCAN relaxation in a fixed cell for the elastic constants, 5 runs (5 atoms, 250 k-points): from 4 s (1 step) to 32 s (7 steps) on 4 vCPUs (AMD EPYC), summing to 1.7 min."]}}